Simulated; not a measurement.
{"formula": "Y2Fe9Al8", "space_group": "R-3m", "property": "plasma frequency and Fermi velocity", "method": {"name": "r²SCAN", "program": "The DFT code and BoltzTraP2 26.3.1", "known_error": "In our tests on 28 metals, its plasma frequencies missed the measured ones by 13% in the median and were mostly too high, most of all in the magnets Fe and FeSn, at 1.7 and 2.6 times the measured."}, "notes": ["BoltzTraP2 interpolated the bands from 4879 irreducible k-points. The sums over the Fermi surface are at 300 K, without spin–orbit coupling. The plasma frequency is Drude's, unscreened. All electrons are taken to have one mean free path λ, which isn't calculated. Correlations that make electrons heavier are left out.", "These are the figures of the magnetic order that is given, and can change much with that order.", "The remaining notes are on the crystal's structure and ground state.", "r²SCAN puts the magnetic metals Cr, Fe and Co too low in energy beside many of their compounds, so one that has been made can seem unstable, most of all where that element is among its competing phases.", "r²SCAN can give a metal moments that are too large, or that the real one lacks, and can choose the wrong order."], "structure": {"cell": {"a": 8.723, "c": 12.625}, "sites": [["Y", "6c", 0, 0, 0.3571], ["Fe", "9d", 0.5, 0, 0.5], ["Fe", "18h", 0.1665, 0.8335, 0.1716], ["Al", "6c", 0, 0, 0.1173], ["Al", "18f", 0.312, 0, 0]], "relaxed_in": "r²SCAN", "starting_structure": "a guess, made by putting other elements into another crystal's structure, and relaxing or resizing it with learned potentials"}, "values": {"plasma_frequency_eV": 2.43, "rms_fermi_velocity_1e5_m_per_s": 3.05, "resistivity_times_mean_free_path_1e-16_ohm_m2": 29.2, "lowest_plasma_frequency_eV": 2.08, "highest_plasma_frequency_eV": 3.01, "resistivity_times_mean_free_path_along_best_axis_1e-16_ohm_m2": 22.2, "resistivity_times_mean_free_path_along_worst_axis_1e-16_ohm_m2": 34.7, "spin_polarisation_of_current_percent": 64}, "ground_state": {"method": "r²SCAN", "program": "dft", "energy_above_hull_meV_per_atom": 11, "magnetic_order": "ferromagnetic"}, "notes_on_the_results": {"notes": ["The plasma frequency is 2.08 eV in the ab plane and 3.01 along c, with a root mean square of 2.43.", "The resistivity times λ is 34.7 × 10⁻¹⁶ Ω m² in the ab plane and 22.2 along c, with a harmonic mean of 29.2.", "The mean plasma frequency is 2.20 eV for the majority spin and 1.03 eV for the minority spin, which add in squares. In these sums the two spins have 0.21 and 0.15 states per eV and atom, with root-mean-square velocities of 3.61 and 2.01 × 10⁵ m/s. With one relaxation time, the current's spin polarisation is 64%, in favour of the majority spin."]}, "run_times": {"this_property": ["r²SCAN single point with band energies, 30 runs (19 atoms, 400 k-points, spin-polarised): from 25 s (bands at 44 k-points) to 85 s (bands at 320 k-points) on 16 vCPUs (AMD EPYC), summing to 30 min.", "BoltzTraP2, band interpolation and Boltzmann transport, 5 runs (19 atoms): from 6 s (17 bands, 44 irreducible k-points) to 30 s (20 bands, 1,794 irreducible k-points) on 4 vCPUs (AMD EPYC), summing to 58 s.", "BoltzTraP2, band interpolation and Boltzmann transport (19 atoms, 20 bands, 4,879 irreducible k-points): 2.8 min on 32 vCPUs (AMD EPYC).", "Together these used 9.6 vCPU-hours."]}}